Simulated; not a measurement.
{"formula": "TlAg2RuCl6", "space_group": "R-3", "property": "Bader charges", "method": {"name": "r²SCAN+rVV10, with Bader's analysis of the density", "program": "our DFT code", "known_error": "In our tests on over 100 crystals, our DFT code's and VASP's mean charges of an element differed by 0.01 e in the median, and by about 0.3 e at most, in perchlorates, where our DFT code's match a calculation with all the electrons."}, "notes": ["A Bader charge is not an oxidation state: in a salt it's usually smaller, and in an alloy it also counts how the atoms share the space.", "Our own script averages the atoms' charges, and gives any maximum of the density on a bond between two like atoms of a non-metal or metalloid to those atoms.", "The values leave out spin–orbit coupling.", "The remaining notes are on the crystal's structure and ground state.", "Without a U, the gap in r²SCAN+rVV10 of a compound with moments on an open d shell can be several times too narrow.", "The magnetic orders were compared without spin–orbit coupling, which is strong on Ru, and can change which is lowest.", "r²SCAN+rVV10 can choose the wrong magnetic order, or give one to a crystal that really has none."], "values": {"mean_charges_e": {"Tl": 0.76, "Ag": 0.6, "Ru": 1.22, "Cl": -0.53}, "mean_basin_volumes_Å3": {"Tl": 31.6, "Ag": 18.8, "Ru": 13.3, "Cl": 27.8}}, "structure": {"cell": {"a": 6.676, "c": 20.03}, "sites": [["Tl", "3a", 0, 0, 0], ["Ag", "6c", 0, 0, 0.1615], ["Ru", "3b", 0, 0, 0.5], ["Cl", "18f", -0.0219, 0.2789, 0.5679]], "relaxed_in": "r²SCAN+rVV10", "starting_structure": "a calculated one from the Alexandria database"}, "ground_state": {"method": "r²SCAN+rVV10", "program": "our DFT code", "energy_above_hull_meV_per_atom": 60, "magnetic_order": "antiferromagnetic"}, "notes_on_the_results": {"notes": ["The basins leave out 3% of the cell, where the density is under 0.001 electrons per bohr³."]}, "run_times": {"this_property": ["Our DFT code, r²SCAN+rVV10 single point with Bader charges (20 atoms, 100 k-points, spin-polarised): 2.5 min on 16 vCPUs (Intel Xeon)."]}}